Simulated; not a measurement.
{"material": "amorphous SiO₂/largely crystalline HfO₂ with an oxide layer of 50% Ba and 50% Tl", "family": "dipole layers between amorphous silica and largely crystalline hafnia", "design": {"dopant": "Tl", "codopant": "Ba", "share": 50}, "added_cations_1e14_per_cm2": {"Ba": 3.63, "Tl": 3.63}, "method": "Learned potentials made this structure. NEP89 quenched the two films, and PET-MAD relaxed them, and then, with every mass set to 25 u, melted the middle of the stack at 5000 K, held it at 3200 K for 4.5 ps, cooled it to 1400 K in 9 ps and then to 100 K, and relaxed it. r²SCAN at 500 eV (PAW, Γ point, dipole correction) then relaxed it for up to 12 steps, towards 0.12 eV/Å. Atoms tagged 0 stayed where the potentials put them, and those tagged 2 moved as one body. The undoped stacks' and crystalline oxides' values were calculated beforehand in the DFT code, with the same PAW files. A threshold shift is the vacuum step of a blank, which is the same stack with a layer of HfO₂, less this stack's.", "check_against_measurements": "This method missed its check: for six elements, differences between mean shifts were 0.32 V off, where 0.25 was allowed and predicting no change gives 0.44. That supports a large change's direction, and not its size. The other quantities are unchecked. No measured shift was compared for Ba. No measured shift was compared for Tl.", "limits": "There is no silicon channel, gate metal or fixed charge, and the layer was put at the interface by hand. The potentials have no explicit long-range electrostatics. PET-MAD's energies favour large dipoles more than r²SCAN's do, so it probably exaggerates differences between layers. The slab's free faces can set its gap. The melt's height is fixed by an assumed volume for each oxide, which the added thickness mostly repeats.", "note": "This is one small glass. Its step scatters from glass to glass by 0.6 to 1.2 V, depending on the layer, so only the mean of many is a prediction. A state's shares are as the DFT code divides it among the atoms, and another division would give other shares.", "zero_of_the_shifts": "The blank only adds HfO₂ to HfO₂, which should shift nothing, yet its vacuum step lies 0.26 ± 0.05 V from that of the stack with no layer, for an unknown cause. So the zero of these shifts is unsure by about that much, and those from the blank were mostly more negative than the measured ones.", "threshold_shift_of_all_cells_V": {"mean": -1.198, "standard_error": 0.087, "cells": 123, "mean_from_the_stack_with_no_layer": -0.944}, "r2SCAN": {"vacuum_step_hafnia_less_silica_eV": -0.815, "slab_gap_eV": 4.005, "highest_filled_state_shares": {"O": 0.67, "Si": 0.03, "Hf": 0.0, "Ba": 0.0, "Tl": 0.29}, "lowest_empty_state_shares": {"O": 0.4, "Si": 0.02, "Hf": 0.22, "Ba": 0.05, "Tl": 0.31}, "threshold_shift_V": -0.101, "largest_force_left_eV_per_angstrom": 0.227, "dopants": {"Ba": {"effective_coordination_number": 5.48, "oxygen_bond_angstrom": 2.668, "share_of_its_oxygens_on_Si": 0.26, "share_of_its_oxygens_on_Hf": 0.79}, "Tl": {"effective_coordination_number": 3.86, "oxygen_bond_angstrom": 2.674, "share_of_its_oxygens_on_Si": 0.78, "share_of_its_oxygens_on_Hf": 0.33}}, "Si_O_Si_bridges": 44, "oxygens_on_one_Si": 8, "O_O_bonds": 0}, "structure_from_the_learned_potentials": {"cell_angstrom": [10.5, 10.5, 30.0], "elements": "O O O O O O O O O O Si O O Si O Si O Si Si Si O O Si O Si Si O O O O O O O O O Si Si Si Si O O O O Si Si Si Si O O O O O O Si O Si Si Si O Si Si O O O Si O O O O O O O O O Hf O O Hf O O O O Hf Hf O Hf Hf O O O O O O O Hf Hf Hf O O O Hf O O O O Hf O O O O O Hf Hf O O O O Hf O O O Hf Hf O O Hf Hf O O O Hf O Hf O O Hf Hf O Hf O Hf O O O O Ba O Tl Tl Tl Ba O Tl O O Ba Ba O", "tags": "11111101011001100110110011000111111010000000110010101101010001010100000021221212222211112112111112211221111222121222221121212211222221111121221111111111111111", "positions_angstrom": [[1.169, 6.42, 10.547], [5.647, 7.783, 10.865], [2.839, 7.546, 12.364], [1.354, 0.44, 10.127], [9.671, 4.998, 11.292], [7.602, 5.718, 12.948], [4.453, 9.65, 7.019], [10.072, 0.947, 16.47], [8.537, 1.467, 6.571], [9.17, 7.472, 10.868], [2.517, 6.223, 11.472], [7.376, 3.233, 5.258], [0.946, 4.693, 7.26], [2.243, 3.428, 12.869], [5.751, 10.488, 10.812], [6.876, 3.673, 9.181], [5.668, 2.308, 6.783], [3.682, 8.168, 13.657], [1.316, 2.036, 10.486], [7.638, 4.477, 6.299], [7.262, 4.527, 10.486], [6.974, 2.092, 9.667], [7.037, 1.801, 6.043], [3.736, 7.984, 9.078], [9.049, 1.672, 15.366], [10.39, 10.274, 9.771], [4.227, 7.091, 6.672], [0.634, 2.072, 6.851], [2.06, 8.692, 7.153], [9.512, 9.997, 11.082], [2.45, 4.983, 12.508], [3.809, 5.899, 10.525], [8.444, 3.257, 12.598], [10.39, 2.186, 11.267], [9.73, 8.589, 13.362], [10.15, 5.696, 7.283], [8.996, 8.686, 11.954], [1.544, 3.213, 7.589], [5.978, 0.838, 9.43], [6.539, 0.26, 5.666], [0.088, 8.867, 8.985], [5.784, 6.479, 8.648], [7.687, 3.846, 7.797], [4.573, 2.698, 7.909], [5.887, 9.117, 11.708], [4.766, 6.975, 9.798], [0.469, 8.68, 7.403], [9.09, 5.178, 6.158], [4.85, 9.156, 12.964], [5.279, 3.87, 8.823], [8.085, 10.314, 18.836], [10.352, 9.984, 6.627], [2.442, 2.494, 11.547], [9.918, 2.571, 12.772], [9.738, 0.863, 8.758], [8.153, 4.742, 11.862], [5.798, 6.813, 7.041], [10.047, 6.22, 10.311], [4.536, 1.378, 8.865], [9.944, 0.983, 7.157], [3.575, 8.362, 7.489], [7.407, 9.064, 12.277], [6.461, 5.6, 6.212], [0.696, 3.366, 13.423], [6.073, 9.755, 6.882], [3.246, 2.824, 13.96], [9.519, 5.755, 8.777], [6.605, 8.215, 6.73], [3.15, 3.108, 7.248], [6.627, 10.364, 8.298], [1.504, 2.949, 9.177], [10.481, 7.232, 6.886], [4.623, 1.329, 22.925], [3.177, 4.382, 16.442], [1.121, 8.05, 24.314], [1.118, 9.304, 22.731], [7.615, 0.917, 15.352], [6.369, 5.465, 23.214], [4.545, 5.051, 18.94], [1.123, 6.578, 22.927], [6.369, 4.09, 24.684], [8.117, 9.306, 22.732], [9.87, 5.467, 23.214], [4.622, 2.798, 24.316], [9.124, 3.261, 15.546], [1.198, 4.032, 20.559], [1.075, 9.556, 20.572], [9.974, 5.171, 21.032], [8.12, 6.581, 22.924], [2.681, 8.974, 14.603], [10.049, 6.733, 17.404], [1.123, 4.052, 22.734], [7.773, 7.551, 19.759], [6.391, 10.135, 21.073], [4.417, 6.091, 16.274], [3.078, 6.514, 19.333], [9.702, 1.088, 18.443], [2.872, 1.651, 24.742], [2.87, 4.092, 24.693], [0.766, 10.256, 18.72], [9.625, 6.443, 19.316], [9.866, 1.652, 24.742], [2.872, 6.902, 24.742], [6.224, 5.104, 21.01], [0.136, 2.729, 19.302], [4.345, 3.097, 15.596], [1.227, 5.481, 19.14], [6.37, 9.342, 24.69], [8.121, 1.334, 22.916], [4.62, 6.58, 22.923], [2.866, 0.037, 21.101], [9.868, 0.216, 23.215], [4.561, 3.829, 20.582], [6.369, 6.899, 24.741], [9.87, 6.902, 24.74], [4.626, 9.305, 22.729], [4.617, 4.053, 22.733], [2.87, 0.216, 23.214], [4.923, 7.514, 19.889], [8.123, 5.191, 18.794], [1.119, 1.328, 22.931], [4.502, 9.385, 20.508], [4.622, 8.05, 24.314], [9.791, 0.186, 21.032], [2.871, 9.343, 24.683], [8.12, 2.8, 24.31], [6.319, 1.188, 18.29], [5.736, 2.429, 19.735], [8.12, 4.058, 22.728], [6.375, 1.649, 24.739], [8.119, 8.05, 24.315], [9.869, 4.093, 24.686], [6.373, 0.213, 23.214], [2.921, 5.292, 21.095], [9.641, 1.346, 13.812], [6.39, 6.18, 19.192], [8.23, 9.309, 20.576], [10.11, 8.151, 20.381], [1.12, 2.802, 24.319], [6.068, 6.588, 17.213], [2.871, 5.464, 23.219], [9.865, 9.343, 24.687], [2.523, 8.257, 20.072], [3.006, 7.015, 17.39], [2.828, 2.852, 20.261], [7.913, 5.521, 15.459], [4.408, 7.023, 14.544], [1.259, 10.21, 13.042], [7.694, 9.044, 15.035], [2.838, 1.383, 18.284], [0.629, 4.284, 16.83], [4.831, 10.352, 18.833], [6.418, 1.76, 13.317], [5.197, 1.793, 16.794], [8.056, 2.191, 18.078], [1.042, 8.679, 16.544], [8.161, 3.216, 20.485], [5.566, 4.53, 15.363]]}, "structure_after_r2SCAN": {"cell_angstrom": [10.5, 10.5, 30.0], "elements": "O O O O O O O O O O Si O O Si O Si O Si Si Si O O Si O Si Si O O O O O O O O O Si Si Si Si O O O O Si Si Si Si O O O O O O Si O Si Si Si O Si Si O O O Si O O O O O O O O O Hf O O Hf O O O O Hf Hf O Hf Hf O O O O O O O Hf Hf Hf O O O Hf O O O O Hf O O O O O Hf Hf O O O O Hf O O O Hf Hf O O Hf Hf O O O Hf O Hf O O Hf Hf O Hf O Hf O O O O Ba O Tl Tl Tl Ba O Tl O O Ba Ba O", "tags": "11111101011001100110110011000111111010000000110010101101010001010100000021221212222211112112111112211221111222121222221121212211222221111121221111111111111111", "positions_angstrom": [[1.191, 6.388, 10.422], [5.675, 7.784, 10.841], [2.764, 7.581, 12.214], [1.34, 0.424, 10.117], [9.687, 5.056, 11.297], [7.505, 5.784, 12.862], [4.453, 9.65, 7.019], [9.079, 0.787, 16.16], [8.537, 1.467, 6.571], [9.206, 7.5, 10.88], [2.5, 6.208, 11.392], [7.376, 3.233, 5.258], [0.946, 4.693, 7.26], [2.209, 3.412, 12.8], [5.785, 10.474, 10.816], [6.876, 3.673, 9.181], [5.668, 2.308, 6.783], [3.578, 8.122, 13.556], [1.278, 2.019, 10.454], [7.638, 4.477, 6.299], [7.274, 4.573, 10.438], [6.973, 2.096, 9.669], [7.037, 1.801, 6.043], [3.736, 7.984, 9.078], [8.47, 1.832, 15.029], [10.368, 10.264, 9.778], [4.227, 7.091, 6.672], [0.634, 2.072, 6.851], [2.06, 8.692, 7.153], [9.501, 10.002, 11.094], [2.369, 4.983, 12.451], [3.834, 5.874, 10.51], [8.422, 3.344, 12.508], [10.346, 2.201, 11.199], [9.856, 8.585, 13.358], [10.15, 5.696, 7.283], [9.022, 8.689, 12.009], [1.544, 3.213, 7.589], [5.978, 0.838, 9.43], [6.539, 0.26, 5.666], [0.088, 8.867, 8.985], [5.784, 6.479, 8.648], [7.687, 3.846, 7.797], [4.573, 2.698, 7.909], [5.928, 9.092, 11.721], [4.773, 6.979, 9.798], [0.469, 8.68, 7.403], [9.09, 5.178, 6.158], [4.835, 9.083, 12.945], [5.279, 3.87, 8.823], [7.362, 10.096, 18.498], [10.352, 9.984, 6.627], [2.415, 2.487, 11.482], [9.844, 2.585, 12.692], [9.738, 0.863, 8.758], [8.152, 4.823, 11.819], [5.798, 6.813, 7.041], [10.058, 6.252, 10.29], [4.536, 1.378, 8.865], [9.944, 0.983, 7.157], [3.575, 8.362, 7.489], [7.427, 9.014, 12.322], [6.461, 5.6, 6.212], [0.666, 3.308, 13.387], [6.073, 9.755, 6.882], [3.296, 2.772, 13.785], [9.519, 5.755, 8.777], [6.605, 8.215, 6.73], [3.15, 3.108, 7.248], [6.627, 10.364, 8.298], [1.504, 2.949, 9.177], [10.481, 7.232, 6.886], [3.828, 1.28, 22.589], [2.828, 4.062, 16.181], [0.326, 8.001, 23.979], [0.323, 9.255, 22.396], [6.934, 1.467, 14.663], [5.574, 5.417, 22.878], [3.846, 4.995, 18.589], [0.328, 6.53, 22.591], [5.574, 4.042, 24.349], [7.322, 9.257, 22.396], [9.075, 5.418, 22.879], [3.827, 2.75, 23.98], [8.781, 3.347, 15.438], [0.412, 3.946, 20.211], [0.3, 9.519, 20.2], [9.216, 5.15, 20.694], [7.325, 6.533, 22.588], [2.6, 8.954, 14.493], [9.395, 6.802, 17.082], [0.328, 4.004, 22.399], [7.046, 7.435, 19.584], [5.612, 10.146, 20.601], [3.91, 5.906, 16.081], [2.323, 6.432, 18.98], [8.9, 1.023, 18.121], [2.077, 1.602, 24.406], [2.075, 4.043, 24.357], [-0.008, 10.192, 18.355], [8.926, 6.399, 18.974], [9.07, 1.604, 24.406], [2.077, 6.854, 24.406], [5.455, 5.058, 20.71], [-0.664, 2.633, 19.05], [4.22, 2.878, 15.543], [0.462, 5.4, 18.792], [5.575, 9.294, 24.354], [7.326, 1.285, 22.58], [3.825, 6.532, 22.587], [2.052, -0.027, 20.785], [9.073, 0.167, 22.879], [3.782, 3.793, 20.273], [5.574, 6.851, 24.406], [9.075, 6.853, 24.405], [3.831, 9.256, 22.394], [3.822, 4.005, 22.398], [2.075, 0.168, 22.879], [4.125, 7.414, 19.619], [7.397, 5.205, 18.403], [0.324, 1.28, 22.596], [3.642, 9.261, 20.211], [3.827, 8.001, 23.978], [9.016, 0.123, 20.705], [2.076, 9.294, 24.348], [7.325, 2.751, 23.975], [5.566, 0.864, 18.445], [4.949, 2.307, 19.67], [7.325, 4.009, 22.393], [5.58, 1.6, 24.403], [7.324, 8.002, 23.98], [9.074, 4.045, 24.35], [5.578, 0.165, 22.878], [2.142, 5.261, 20.747], [9.424, 1.399, 13.708], [5.662, 6.16, 18.943], [7.504, 9.208, 20.286], [9.364, 8.094, 20.063], [0.325, 2.753, 23.983], [5.383, 6.748, 17.029], [2.076, 5.415, 22.883], [9.07, 9.295, 24.351], [1.733, 8.203, 19.645], [2.253, 6.716, 16.978], [2.061, 2.828, 19.874], [7.458, 5.753, 15.412], [4.159, 6.846, 14.354], [1.278, 10.337, 13.018], [6.582, 9.67, 15.252], [2.086, 1.334, 17.874], [0.332, 4.485, 16.333], [3.866, 10.184, 18.534], [5.948, 2.394, 12.583], [4.724, 1.414, 16.732], [7.19, 2.008, 17.963], [0.38, 8.68, 16.058], [7.402, 3.271, 20.122], [5.315, 4.434, 15.49]]}, "run_times": ["melt and quench of 2 cells with the learned potential PET-MAD, 64 runs (158 atoms): 1,939 to 5,186 s each on 4 vCPUs (AMD EPYC, Intel Xeon).", "r²SCAN relaxation, 123 runs (158 atoms): 122 to 1,612 s each on 16 vCPUs (AMD EPYC, Intel Xeon).", "HSE06 single point, 4 runs (158 atoms): 371 to 1,193 s each on 16 vCPUs (AMD EPYC, Intel Xeon)."]}